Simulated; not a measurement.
{"formula": "ThU4O10", "space_group": "C2", "property": "effective masses", "method": {"name": "r²SCAN+U without spin–orbit coupling or phonons, as the bare bands' conductivity masses, averaged over each edge's carriers at 300 K", "program": "The DFT code and BoltzTraP2 26.3.1"}, "notes": ["A carrier's mass is the harmonic mean over directions.", "The distance to the next band is the least at one k-point, among the states within 0.1 eV of the edge.", "A density-of-states mass is that of one band with both spins which would hold as many carriers.", "The moments are held in their order, which a real crystal may have lost at 300 K. Another order, even of nearly the same energy, can halve or double a heavy mass.", "Values are capped at 50 mₑ. A heavier mass is only rough, and the interpolation's noise can make it far too light.", "These masses can depend strongly on the U, and with the same U two codes differed by a quarter in one of our tests. Real carriers in such a crystal may hop as small polarons, which are left out.", "In reality an actinide's 5f bands are much changed by spin–orbit coupling and by correlation, which are left out, so the figures for any edge that is made of them are only a rough guide.", "Coordinates of k are in the reciprocal axes of the conventional cell.", "The remaining notes are on the crystal's structure and ground state.", "The ground state's moments on uranium are the spins alone, without the orbital moments that spin–orbit coupling brings. The real moments on uranium, and their order, may be quite different, or they may vanish.", "An order of f orbitals can distort a crystal far more here than it really does.", "In our tests on UO₂, CeO₂ and CeF₃, the gap in r²SCAN+U was about 1 to 3 eV too narrow (against the measured gaps in Chen and Kaltsoyannis, J. Phys. Chem. C 126, 11426, 2022; Lukens et al., Chemical Science, 2023; and Itoh et al., Journal of Luminescence, 2009).", "With spin–orbit coupling a gap in r²SCAN+U is usually too narrow, so it needn't be nearer the real one than the gap without.", "r²SCAN+U can choose the wrong magnetic order, or give one to a crystal that really has none."], "caution": "Some of these results are doubtful; see the notes after them.", "values": {"electron_mass_mₑ": 18, "electron_masses_by_direction_mₑ": {"along c": 8.9, "along b": 23, "normal to the bc plane": "over 50"}, "electron_density_of_states_mass_mₑ": 13, "effective_density_of_conduction_states_at_300_K_per_cm3": 1.2e+21, "conduction_bottom_at": "zone-boundary point k = (0.5, 0.5, −0.5)", "distance_to_the_next_conduction_band_of_its_spin_eV": 0.0, "distance_to_the_conduction_bottom_of_the_other_spin_eV": 0.61, "hole_mass_mₑ": 6.6, "hole_masses_by_direction_mₑ": {"along b": 4.5, "along c": 4.6, "normal to the bc plane": "over 50"}, "hole_density_of_states_mass_mₑ": 3.9, "effective_density_of_valence_states_at_300_K_per_cm3": 2e+20, "valence_top_at": "Γ", "distance_to_the_next_valence_band_of_its_spin_eV": 0.02, "distance_to_the_valence_top_of_the_other_spin_eV": 2.6}, "structure": {"cell": {"a": 27.703, "b": 3.904, "c": 3.903, "beta": 98.02}, "sites": [["Th", "2a", 0, 0, 0], ["U", "4c", 0.1012, 0.4839, 0.6149], ["U", "4c", 0.2003, 0.9859, 0.2153], ["O", "4c", 0.0514, 0.005, 0.5481], ["O", "4c", 0.0514, 0.5028, 0.0449], ["O", "4c", 0.1507, 0.4604, 0.1859], ["O", "4c", 0.1508, 0.9604, 0.6859], ["O", "4c", 0.25, 0.0102, 0.7491]], "relaxed_in": "r²SCAN+U (U = 1 eV on uranium)", "starting_structure": "a calculated one from the Materials Project"}, "ground_state": {"method": "r²SCAN+U", "program": "dft", "energy_above_hull_meV_per_atom": 6, "magnetic_order": "ferromagnetic", "kind_of_order_is_decided_in_this_method": false}, "notes_on_the_results": {"notes": ["Electrons, whose edge lies at the zone-boundary point k = (0.5, 0.5, −0.5): 8.87 mₑ along c, 22.7 along b and 82 normal to the bc plane, with a harmonic mean of 17.7. Their density-of-states mass, that of one band with both spins which would hold as many carriers as all their valleys do, is 13.4 mₑ. At the edge's own wavevector, the next band of its spin lies 0.02 eV higher. Among the states within 0.1 eV of the edge, that vertical distance falls to zero. The other spin's edge lies about 0.61 eV higher.", "Holes, whose edge lies at Γ: 4.48 mₑ along b, 4.60 along c and 62 normal to the bc plane, with a harmonic mean of 6.57. Their density-of-states mass, that of one band with both spins which would hold as many carriers as all their valleys do, is 3.93 mₑ. At the edge's own wavevector, the next band of its spin lies 0.04 eV lower. Among the states within 0.1 eV of the edge, that vertical distance falls to about 0.02 eV. The other spin's edge lies about 2.60 eV lower.", "The gap of these bands, 1.24 eV, is well under HSE06's, 2.54, so their edges may be other states than the real ones, or have other shapes.", "The remaining notes are on the crystal's structure and ground state.", "The crystal's relaxation began in space group I4/mmm with 15 atoms in the primitive cell, and didn't keep that symmetry.", "The magnetic order is undecided, since an order that lay near or below parallel spins in rougher runs has no final run on this structure."], "on_the_method": {"known_error": "We have no test on magnets or on bands as narrow as its electrons' and holes', whose masses depend strongly on the functional and the U, and whose real carriers often hop as small polarons."}}, "run_times": {"this_property": ["r²SCAN+U single point with band energies, 5 runs (15 atoms, 196 k-points, spin-polarised): from 60 s (bands at 73 k-points) to 4.4 min (bands at 320 k-points) on 16 vCPUs, summing to 11 min.", "BoltzTraP2, band interpolation and Boltzmann transport (15 atoms, 14 bands, 341 irreducible k-points): 11 s on 4 vCPUs (Intel Xeon).", "Together these used 2.9 vCPU-hours."]}}